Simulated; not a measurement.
{"film": "amorphous Ga–Zn oxide (Ga:Zn = 2:1)", "defect": "one added H", "method": "Plane-wave PAW DFT in VASP 6.6.1, with the potentials In_d, Ga_d_GW, Zn, O and H, at 450 eV, in a periodic amorphous cell of about 72 metal atoms, made self-consistent at the one k-point (¼, ¼, ¼). Each run begins with a rough one in PBEsol, which in a charged cell gives a BRMIX warning, as it starts from neutral atoms. Every run is a single point at a structure that r²SCAN relaxed in our DFT code, in a cell that a learned potential had quenched. A defect's structure is a minimum from a search about one site. It needn't be the lowest there, nor its charge the stable one. The cell has one defect for about 100 O, and a uniform background cancels any charge. Its O are matched to the perfect film's by the least movement, which also names any vacant site, and a distance from the defect is from the nearest of that site and its H. r²SCAN and LAK are meta-GGAs, and HSE06 is a screened hybrid. A quadrupole coupling, as NMR sees it, is C_Q = eQV_zz/h, where V_zz is the largest principal value in size of the electric field gradient at the nucleus, with the atoms at rest and no spin. η is that tensor's asymmetry, from 0 to 1, and near 1 the sign of C_Q means little. Q is 2.85783 for ²H, −25.58 for ¹⁷O, 772 for ¹¹⁵In, 107 for ⁷¹Ga and 122 for ⁶⁷Zn, in mb (Pyykkö, Mol. Phys. 116, 1328, 2018), the last good to 8%. The cores are frozen, so their polarisation is left out. The atoms described are any H, any hydroxyl's O, the nearest metal to any H on metal and, where electrons are trapped, the nearby metal or pair of metals whose spheres gain most s electrons in r²SCAN. Beside an H, those must also match the metals that hold the electrons in our DFT code. If that leaves no O or no metal, the most changed one is added, which is that within 4 Å whose 1s level the defect moves most, up or down. In, Ga and Zn count as bonded to O within 2.65, 2.35 and 2.5 Å, and to H within 2.45, 2.2 and 2.25, and H to O within 1.3.", "film's_making": "The film is modelled by 8 cubic, periodic and stoichiometric cells of 168 atoms, with no surface and no hydrogen of their own. A learned potential cooled each from a melt, at 10 K/ps from 1,900 to 700 K, at no pressure. r²SCAN relaxed the cells to zero pressure, though a cube keeps a shear stress of about 1 GPa, and aged them: it put a vacancy (neutral, and +2) or a proton at each O, or a hydride beside each metal atom, relaxed, undid that and relaxed again, and kept any form that was over 0.04 eV lower with no O–O or metal–metal bond. A wider search can still find lower ones. A sputtered or ALD film isn't made so, and its structure may differ.", "known_errors": "Against PySCF's r²SCAN with all electrons in 11 small molecules, the gradients at In, Ga and Zn were on average 10 to 12% too small with the usual potentials, and 2 to 4% with semicore ones, which free the next s and p shells. With either they were about 4% too small at O, and 3% too large at H. In four cells of amorphous InGaZnO₄, semicore potentials raised In's by 10%, Ga's by 9% and Zn's by 4%. No value here is corrected for that. In five defects' cells with the usual potentials, a cutoff of 600 eV or four k-points moved an element's in r²SCAN by under 1% on average. No larger cell was tried, and no second code has repeated a film.", "lab_check": "Against seven measured couplings of Zn, Ga and O in crystalline oxides and hydroxides, r²SCAN's median miss was 20%, which misses our bar of 15%, LAK's 20% and HSE06's 18%. r²SCAN's were 20 to 26% too small at three Ga, 43% at the one Zn, and up to 17% too large at three O. With semicore potentials, which we tried afterwards, its median miss was 18%. We found none at In or H, or in a film.", "series": "Quadrupole couplings: added H atoms in amorphous Ga–Zn oxide (Ga:Zn = 2:1)", "cell": {"name": "cell 1, site 96", "atoms_with_no_defect": "Ga48 Zn24 O96", "side_Å": 12.83, "film's_density_g/cm³": 5.08}, "charge": "−1", "hydrogen_is": "a hydroxyl", "atoms_within_4_Å_of_the_defect_or_described_below,_by_their_numbers_in_this_cell,_xyz_in_Å": "H 168: 0.00 0.00 0.00; O 129: -0.24 -0.66 0.68; O 102: -0.35 1.92 -0.96; O 141: 2.23 -0.28 -0.03; Ga 39: 1.29 -1.71 1.01; Zn 52: -1.33 0.34 2.04; Zn 53: -1.79 0.85 -1.88; O 142: -2.87 0.18 0.63; O 79: 0.84 -0.31 -2.82; O 96: -2.16 -1.14 -1.84; Ga 31: 2.82 1.28 0.71; Ga 44: 2.54 -0.22 -1.90; O 153: -0.81 2.42 1.99; Ga 47: -1.03 3.13 0.26; Ga 12: -3.02 -1.46 -0.25; O 151: 1.99 1.56 2.36; O 95: 0.17 -3.10 1.78; O 72: 2.06 -1.31 2.69; Ga 20: 1.05 3.19 -1.55; O 86: 2.49 2.73 -0.39; O 167: -2.03 -1.30 2.94; O 157: 2.39 -3.03 0.17; O 126: -0.26 0.47 3.84; Ga 29: 1.54 0.19 3.62; Ga 46: -1.63 -2.90 2.19; Ga 0: 4.62 0.76 -2.70", "about_this_form": ["Its H is bonded as at charge +1, and metals nearby trap the two further electrons. Except in Ga-rich films with no In, such forms nearly always lie over their site's form at +1 in HSE06, even with the Fermi level at the conduction edge."], "nuclei": [{"nucleus": "²H of atom 168", "is": "a hydroxyl's H", "neighbours_(and_how_many_O_each_metal_has)": "nearest O at 0.972 and 2.18 Å; its O has Ga at 1.88 Å (5 O), Zn at 2.01 Å (5 O)", "C_Q_MHz": {"r²SCAN": 0.274, "LAK": 0.274, "HSE06": 0.276}, "η": {"r²SCAN": 0.06, "LAK": 0.06, "HSE06": 0.06}}, {"nucleus": "¹⁷O of atom 129", "is": "a hydroxyl's O", "neighbours_(and_how_many_O_each_metal_has)": "Ga at 1.88 Å (5 O), Zn at 2.01 Å (5 O); H at 0.972 Å", "from_the_defect_Å": 0.97, "in_the_perfect_film": "Ga at 1.86 Å (4 O), Ga at 1.88 Å (5 O), Zn at 2.04 Å (5 O)", "moved_from_there_Å": 0.3, "in_the_perfect_film_in_r²SCAN": {"C_Q_MHz": 4.11, "η": 0.17}, "C_Q_MHz": {"r²SCAN": -6.08, "LAK": -6.26, "HSE06": -6.15}, "η": {"r²SCAN": 0.9, "LAK": 0.81, "HSE06": 0.93}}, {"nucleus": "⁷¹Ga of atom 44", "is": "a metal with a share of the trapped electrons", "neighbours": "O at 1.89, 1.94 and 1.99 Å; nearest metal Ga at 2.44 Å", "from_the_defect_Å": 3.18, "in_the_perfect_film": "O at 1.84, 1.85, 1.86 and 1.87 Å; nearest metal Ga at 2.83 Å", "moved_from_there_Å": 2.25, "s_electrons_gained_in_r²SCAN": 0.15, "in_the_perfect_film_in_r²SCAN": {"C_Q_MHz": 19.6, "η": 0.88}, "C_Q_MHz": {"r²SCAN": -26.5, "LAK": -28.4, "HSE06": -27.8}, "η": {"r²SCAN": 0.85, "LAK": 0.8, "HSE06": 0.83}}, {"nucleus": "⁷¹Ga of atom 0", "is": "a metal with a share of the trapped electrons", "neighbours": "O at 1.82, 1.88 and 1.93 Å; nearest metal Ga at 2.44 Å", "from_the_defect_Å": 5.41, "in_the_perfect_film": "O at 1.81, 1.82, 1.86 and 1.90 Å; nearest metal Zn at 2.74 Å", "moved_from_there_Å": 0.96, "s_electrons_gained_in_r²SCAN": 0.04, "in_the_perfect_film_in_r²SCAN": {"C_Q_MHz": 17.6, "η": 0.86}, "C_Q_MHz": {"r²SCAN": 15.7, "LAK": 16.3, "HSE06": 16.5}, "η": {"r²SCAN": 0.88, "LAK": 0.8, "HSE06": 0.87}}], "other_atoms_within_4_Å": {"columns": "the atom (and its neighbours), its distance from the defect in Å, C_Q in MHz in the perfect film in r²SCAN, the same here in r²SCAN, LAK and HSE06, and η here in r²SCAN", "rows": ["O 102 (Ga2Zn) 2.18 3.70 4.15 3.84 4.33 0.37", "O 141 (Ga3) 2.25 5.35 5.82 5.46 6.01 0.31", "Ga 39 (5 O) 2.37 -11.4 9.6 9.5 9.9 0.89", "Zn 52 (5 O) 2.46 15.5 15.3 15.8 15.3 0.16", "Zn 53 (4 O) 2.73 -10.8 7.6 7.8 7.9 0.35", "O 142 (Ga2Zn) 2.95 -3.85 -4.31 -4.11 -4.47 0.94", "O 79 (Ga3) 2.96 6.45 5.58 5.32 5.72 0.29", "O 96 (Ga2Zn) 3.06 4.19 4.51 4.19 4.66 0.62", "Ga 31 (4 O) 3.18 -23.0 -15.5 -15.4 -16.2 0.12", "O 153 (Ga2Zn2) 3.24 2.06 2.04 1.95 2.13 0.73", "Ga 47 (4 O) 3.30 -19.5 -24.2 -24.1 -25.4 0.44", "Ga 12 (4 O) 3.37 -9.3 9.8 9.7 10.1 0.51", "O 151 (Ga3) 3.46 5.17 5.21 4.91 5.41 0.42", "O 95 (Ga3) 3.58 5.97 6.13 5.66 6.35 0.21", "O 72 (Ga3) 3.63 6.11 6.00 5.56 6.23 0.09", "Ga 20 (5 O, was 4 O) 3.70 -20.0 -19.8 -19.9 -20.6 0.67", "O 86 (Ga3) 3.71 5.13 4.94 4.60 5.17 0.21", "O 167 (Ga2Zn) 3.81 4.90 5.01 4.66 5.16 0.81", "O 157 (Ga3) 3.86 6.74 6.76 6.48 6.89 0.31", "O 126 (Ga2Zn2) 3.88 -3.52 -3.50 -3.40 -3.60 0.67", "Ga 29 (4 O) 3.94 16.2 18.1 18.4 19.0 0.28", "Ga 46 (4 O) 3.98 -6.0 -8.0 -8.0 -8.4 0.70"]}, "run_times": ["r²SCAN ground state, with core levels and field gradients, in VASP, 2 runs (168 to 169 atoms): 355 to 550 s each on 16 vCPUs (Intel Xeon).", "LAK ground state, with core levels and field gradients, in VASP (169 atoms): 509 s on 16 vCPUs (AMD EPYC).", "HSE06 ground state, with core levels and field gradients, in VASP (169 atoms): 3,002 s on 16 vCPUs (AMD EPYC)."]}